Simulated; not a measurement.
{"formula": "Y2Ti2Co15", "space_group": "R-3m", "property": "electric field gradients and quadrupole couplings", "method": {"name": "r²SCAN", "program": "dft", "known_error": "In our tests on 74 crystals, none a known magnet or with a U, 83 quadrupole couplings lay typically 10% from the measured ones, but small ones can be far off, and in four salts with nearly degenerate d orbitals Fe's Mössbauer splittings were mostly 1.6 to 3 times too large."}, "notes": ["The gradients are for atoms at rest. Vzz is the tensor's principal value of largest size. A coupling is the size of eQVzz/h, for the isotope's tabulated quadrupole moment Q (Stone, IAEA, INDC(NDS)-0833, 2021). A site's number counts its element's sites in the structure's order.", "The gradients are those of the magnetic state, whose order, uneven filling of the orbitals or slight distortion can give a site a gradient or an asymmetry that the structure's symmetry forbids. Where it makes a site's atoms differ, the largest is given. An NQR line leaves out the hyperfine field of that order, which would split it.", "The remaining notes are on the crystal's structure and ground state.", "r²SCAN puts the magnetic metals Cr, Fe and Co too low in energy beside many of their compounds, so one that has been made can seem unstable, most of all where that element is among its competing phases.", "r²SCAN can give a metal moments that are too large, or that the real one lacks, and can choose the wrong order."], "caution": "Some of these results are doubtful; see the notes after them.", "structure": {"cell": {"a": 8.354, "c": 12.286}, "sites": [["Y", "6c", 0, 0, 0.3533], ["Ti", "6c", 0, 0, 0.1047], ["Co", "9d", 0.5, 0, 0.5], ["Co", "18f", 0.2899, 0, 0], ["Co", "18h", 0.1686, 0.8314, 0.1822]], "relaxed_in": "r²SCAN", "starting_structure": "a calculated one from the Alexandria database"}, "values": {"sites": {"Y": {"Vzz_1e21_V_per_m2": 3.94, "asymmetry": 0.0}, "Ti": {"Vzz_1e21_V_per_m2": 3.59, "asymmetry": 0.0, "isotope": "49Ti", "quadrupole_coupling_size_MHz": 21.4, "highest_NQR_line_MHz": 4.59}, "Co1": {"Vzz_1e21_V_per_m2": 7.07, "asymmetry": 0.71, "Vzz_axis": "at 74° to its shortest bond (to Co)", "isotope": "59Co", "quadrupole_coupling_size_MHz": 71.8, "highest_NQR_line_MHz": 14.6}, "Co2": {"Vzz_1e21_V_per_m2": -3.32, "asymmetry": 0.4, "Vzz_axis": "at 25° to its shortest bond (to Co)", "isotope": "59Co", "quadrupole_coupling_size_MHz": 33.7, "highest_NQR_line_MHz": 7.11}, "Co3": {"Vzz_1e21_V_per_m2": 5.19, "asymmetry": 0.27, "Vzz_axis": "at 61° to its shortest bond (to Co)", "isotope": "59Co", "quadrupole_coupling_size_MHz": 52.7, "highest_NQR_line_MHz": 11.2}}}, "ground_state": {"method": "r²SCAN", "program": "dft", "energy_above_hull_meV_per_atom": 27, "magnetic_order": "ferrimagnetic"}, "notes_on_the_results": {"notes": ["By Löwdin's projections, Co1's d orbitals hold 7.80 electrons, and dxy + dx²−y² − (dxz + dyz)/2 − dz² is +0.09, with z along the axis of Vzz; Co2's d orbitals hold 7.76 electrons, and dxy + dx²−y² − (dxz + dyz)/2 − dz² is +0.02, with z along the axis of Vzz; Co3's d orbitals hold 7.77 electrons, and dxy + dx²−y² − (dxz + dyz)/2 − dz² is +0.10, with z along the axis of Vzz. These counts move charge from anions to cations, so they compare only between sites with like neighbours, and to about 0.03 electron. A positive imbalance makes Vzz more positive, but uneven p orbitals, which aren't counted, often outweigh it.", "At Y and Ti, a coarser mesh of k-points may change the gradient by up to a quarter, or by 0.04 × 10²¹ V/m² where it is small."]}, "run_times": {"this_property": ["r²SCAN single point with electric field gradients, 2 runs (19 atoms, spin-polarised): 91 s (400 k-points) and 2.2 min (864 k-points) on 16 vCPUs (Intel Xeon).", "r²SCAN single point (19 atoms, 400 k-points, spin-polarised): 93 s on 16 vCPUs (Intel Xeon).", "Together these used 85 vCPU-minutes."]}}